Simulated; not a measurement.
{"formula": "CsAu", "space_group": "Cmcm", "property": "refractive index and optical absorption", "method": {"name": "r²SCAN by independent particles, moved to HSE06's gap, without excitons, local fields, phonons or spin–orbit coupling", "program": "dft", "known_error": "In our tests on 54 crystals with direct gaps over 1.2 eV, it missed the refractive index measured below the gap by 3% on average, while Abbe numbers were about a quarter too high, and absorption near the edge was often only half the measured."}, "notes": ["If p, d or f levels of Au form a band edge, spin–orbit coupling mixes them, which can brighten a weak or forbidden transition, though not one that parity forbids, and can shrink the spread between polarisations.", "Coordinates of k are in the reciprocal axes of the conventional cell.", "The remaining notes are on the crystal's structure and ground state.", "In an intermetallic compound, boride, carbide or silicide of a transition metal, the gap in r²SCAN can be too wide as well as too narrow."], "caution": "Some of these results are doubtful; see the notes after them.", "values": {"refractive_index_at_long_wavelengths": 2.92, "electronic_permittivity": 8.69, "refractive_index_at_589_nm": 2.94, "refractive_index_at_589_nm_by_polarisation": {"along a": 2.47, "along b": 2.59, "along c": 3.75}, "birefringence_at_long_wavelengths": 0.977, "birefringence_at_589_nm": 1.284, "abbe_number": null, "onset_of_direct_absorption_at_1_per_μm_eV": 0.52, "onset_above_band_gap_eV": 0.16, "onset_of_direct_absorption_at_10_per_μm_eV": 1.61, "direct_absorption_at_589_nm_per_μm": 22, "efficiency_of_an_ideal_solar_cell_0.5_μm_thick_by_direct_absorption_percent": 7.1}, "structure": {"cell": {"a": 5.053, "b": 12.71, "c": 4.998}, "sites": [["Cs", "4c", 0, 0.1411, 0.25], ["Au", "4c", 0, 0.4392, 0.25]], "relaxed_in": "r²SCAN", "starting_structure": "a calculated one from the Alexandria database"}, "ground_state": {"method": "r²SCAN", "program": "dft", "energy_above_hull_meV_per_atom": 0, "magnetic_order": "none"}, "notes_on_the_results": {"notes": ["Every transition is moved down by 0.03 eV, which makes the least direct gap 0.43 eV, as in HSE06. The band gap in HSE06 is 0.36 eV, and without phonons nothing is absorbed between the two.", "The transition across r²SCAN's least direct gap, at a point near k = (0.45, 0, 0), is weak: its Kane energy 2|p|²/m is 0.70 eV, as a mean over polarisations (0.00 along a, 2.1 along b and 0.00 along c). The first transition at that point whose mean Kane energy is 1 eV or more lies 1.21 eV higher.", "Some polarisation reaches 1 per μm at 0.44 eV, and at 1.07 eV all of them do, a spread of 0.63 eV. By axis, it is first reached at 1.07 eV along a, 0.44 eV along b and 0.98 eV along c.", "Up to 7 eV, the mean ε₂, smoothed by 0.1 eV, has peaks of 7.1 at 2.3 eV, 6.1 at 3.4 eV and 4.4 at 5.6 eV.", "Light of 589 nm lies above the direct gap, so the index there is the real part of a complex one, which we haven't tested and which can change fast with the wavelength. The mean index doesn't rise from 656 nm to 486, where it is 3.00 and 2.69, so it has no Abbe number.", "The mean indices, the absorption, its onsets and the efficiency are from n and k averaged over the three principal polarisations, whose permittivities are the eigenvalues of the complex tensor. The electronic permittivity is the mean of those eigenvalues in the static limit, and so needn't be the mean index squared. At 589 nm the three polarisations have indices of 2.47, 2.59 and 3.75, and coefficients 4πk/λ of 14, 9.4 and 44 per μm. Where the polarisations differ much, a real film or powder can be far from their mean, depending on its grains' size and orientation.", "Sunlight (AM1.5G) offers 67.5 mA/cm² above the band gap of 0.36 eV, of which a film 500 nm thick on a mirror, with no reflection at its front, absorbs 63.3 by direct transitions. With only the radiative loss of a perfect absorber with that gap, a film's efficiency would be 7.1%.", "Spin–orbit coupling may invert these bands, which would make this spectrum's edge false.", "The onsets share the error of HSE06's gap. In our tests on 27 semiconductors to which it gave under 1 eV, HSE06 missed the measured gap by 0.2 eV on average."]}, "run_times": {"this_property": ["HSE06 single point with band energies (4 atoms, 162 k-points, bands at 3 k-points): 17 s on 16 vCPUs (Intel Xeon).", "r²SCAN single point with independent-particle optics (4 atoms, 200 k-points, 100-point k-mesh for the optics, 56 bands, k·p interpolation between the k-points): 22 s on 4 vCPUs (Intel Xeon).", "r²SCAN single point with independent-particle optics (4 atoms, 200 k-points, 1 k-point for the optics, 7 empty bands): 10 s on 4 vCPUs (Intel Xeon).", "Together these used 6.7 vCPU-minutes."]}}